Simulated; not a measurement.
{"series": "Mo(cyclo[CCHCHCHCHCH])* → Mo* + cyclo[CCHCHCHCHCH]*, on the clean faces of conductors", "what_changes": "the face", "about": "These values are gathered from the members' own records, and the series may have further members that aren't given here. A pair of members is compared in the methods that have both. The methods disagree on it if two put it in opposite orders, each by more than any stated margin, and it's otherwise too close to tell if one is within that margin. Signs are counted likewise. A percentage is null where the mean size is within the margin. Agreement between methods doesn't show that they're right.", "quantities": [{"quantity": "the reaction's energy, in eV", "methods_and_checks": ["Plane-wave PAW DFT. rev-vdW-DF2 made the structures and vibrations, from starts that learned potentials proposed, and r²SCAN+rVV10, optB88-vdW and RPBE are single points on those structures. optB88-vdW is close kin to rev-vdW-DF2, so their agreement shows little, and RPBE has no dispersion, so it binds large fragments too weakly. A star marks what is adsorbed. Each fragment is alone in its cell on a clean face, where a film that grows is crowded and rough. Energies are electronic, with no zero-point energy unless they say so. Against 9 binding energies of H, O and small molecules on Ru, Rh and Ir, derived from measurements, the mean absolute error was 0.33 eV (29% of the mean size) in rev-vdW-DF2, 0.49 (43%) in r²SCAN+rVV10, 0.33 (29%) in optB88-vdW and 0.29 (25%) in RPBE. In rev-vdW-DF2, all of them were too strong. RPBE's error is mostly that of NH₃ and two alkanes, which it binds too weakly or not at all. In rev-vdW-DF2, 7 differences between them of over 0.2 eV (0.61 on average) were 25% off, and 100% had the right sign. So rev-vdW-DF2 missed our pass mark (0.2 eV and 25%, with differences under 50% off and 85% right in sign). Trends between faces are barely tested. No measured case had a halogen, a precursor or a large ligand, or was on Mo or a compound. In all 26 whole reactions that were checked against tabulated enthalpies (of metal halides, carbonyls and RuO₄), all four methods put the way from the gaseous precursor to the film too far uphill, by a mean 1.6 to 1.9 eV a molecule (47% to 57% of the mean size). Their spread doesn't show this error, and how it's shared among the steps is unknown."], "members": [{"member": "Mo(110)", "note": "Mo(cyclo[CCHCHCHCHCH])* has a ring that lies on the slab, and holds its Mo by only one carbon, so it's well on the way to splitting.", "rev-vdW-DF2": 0.51, "r²SCAN+rVV10": 0.54, "optB88-vdW": 0.53, "RPBE": 0.48}, {"member": "Mo(111)", "rev-vdW-DF2": 0.67, "r²SCAN+rVV10": 0.7, "optB88-vdW": 0.7, "RPBE": 0.77}, {"member": "Mo(321)", "note": "Mo(cyclo[CCHCHCHCHCH])* has a ring that lies on the slab, and holds its Mo by only one carbon, so it's well on the way to splitting.", "rev-vdW-DF2": 0.31, "r²SCAN+rVV10": 0.39, "optB88-vdW": 0.35, "RPBE": 0.39}, {"member": "Mo₃Si(110)", "rev-vdW-DF2": 1.49, "r²SCAN+rVV10": 1.64, "optB88-vdW": 1.39, "RPBE": 1.49}, {"member": "Mo₅Si₃(110)", "rev-vdW-DF2": 1.47, "r²SCAN+rVV10": 1.55, "optB88-vdW": 1.28, "RPBE": 1.08}, {"member": "hexagonal MoSi₂(10-11)", "rev-vdW-DF2": 1.39, "r²SCAN+rVV10": 1.69, "optB88-vdW": 1.11, "RPBE": 0.99}, {"member": "tetragonal MoSi₂(110)", "rev-vdW-DF2": 1.34, "r²SCAN+rVV10": 1.48, "optB88-vdW": 1.34, "RPBE": 1.63}, {"member": "tetragonal MoSi₂(112)", "rev-vdW-DF2": 1.58, "r²SCAN+rVV10": 1.67, "optB88-vdW": 1.35, "RPBE": 0.93}, {"member": "β-Mo₂N(001)", "rev-vdW-DF2": 0.25, "r²SCAN+rVV10": 0.38, "optB88-vdW": 0.21, "RPBE": 0.61}], "agreement": {"margin": 0.05, "all methods but RPBE": {"on_each_member's_sign": {"agree": 9, "disagree": 0}, "on_each_pair's_order": {"agree": 26, "disagree": 3, "too_close_to_tell": 7}}, "all methods": {"on_each_member's_sign": {"agree": 9, "disagree": 0}, "on_each_pair's_order": {"agree": 24, "disagree": 10, "too_close_to_tell": 2}}, "r²SCAN+rVV10 against rev-vdW-DF2": {"on_each_member's_sign": {"agree": 9, "disagree": 0}, "on_each_pair's_order": {"agree": 29, "disagree": 1, "too_close_to_tell": 6}, "mean_difference": 0.114, "mean_absolute_difference_as_percent_of_the_mean_size": 11.4, "mean_absolute_difference_in_changes_between_members_as_percent_of_their_mean_size": 14.0}, "optB88-vdW against rev-vdW-DF2": {"on_each_member's_sign": {"agree": 9, "disagree": 0}, "on_each_pair's_order": {"agree": 30, "disagree": 1, "too_close_to_tell": 5}, "mean_difference": -0.0833, "mean_absolute_difference_as_percent_of_the_mean_size": 10.3, "mean_absolute_difference_in_changes_between_members_as_percent_of_their_mean_size": 22.4}, "RPBE against rev-vdW-DF2": {"on_each_member's_sign": {"agree": 9, "disagree": 0}, "on_each_pair's_order": {"agree": 26, "disagree": 8, "too_close_to_tell": 2}, "mean_difference": -0.0711, "mean_absolute_difference_as_percent_of_the_mean_size": 25.5, "mean_absolute_difference_in_changes_between_members_as_percent_of_their_mean_size": 62.6}}}, {"quantity": "the barrier, as the rise from the reactants to the highest of them, the top and the products, in eV", "methods_and_checks": ["Plane-wave PAW DFT. rev-vdW-DF2 made the structures and vibrations, from starts that learned potentials proposed, and r²SCAN+rVV10, optB88-vdW and RPBE are single points on those structures. optB88-vdW is close kin to rev-vdW-DF2, so their agreement shows little, and RPBE has no dispersion, so it binds large fragments too weakly. A star marks what is adsorbed. Each fragment is alone in its cell on a clean face, where a film that grows is crowded and rough. Energies are electronic, with no zero-point energy unless they say so. Against 15 barriers of small molecules on Ru, Rh, Ir and NiAl, derived from measurements (three are those of functionals that match molecular beams, one of them RPBE), the mean absolute error was 0.41 eV (46% of the mean size) in rev-vdW-DF2, 0.50 (55%) in r²SCAN+rVV10, 0.35 (39%) in optB88-vdW and 0.16 (18%) in RPBE. On average rev-vdW-DF2 put the 7 from the gas 0.56 eV (77%) too low, the 5 splittings on the surface 0.29 eV (31%) too low and the 3 recombinations 0.28 eV (22%) too high. In rev-vdW-DF2, 29 differences between them of over 0.2 eV (0.87 on average) were 58% off, and 86% had the right sign. So rev-vdW-DF2 missed our pass mark (0.2 eV and 25%, with differences under 50% off and 85% right in sign). RPBE met it. Trends between faces are barely tested. No measured case had a halogen, a precursor or a large ligand, or was on Mo or a silicide. In all 26 whole reactions that were checked against tabulated enthalpies (of metal halides, carbonyls and RuO₄), all four methods put the way from the gaseous precursor to the film too far uphill, by a mean 1.6 to 1.9 eV a molecule (47% to 57% of the mean size). Their spread doesn't show this error, and how it's shared among the steps is unknown."], "members": [{"member": "Mo(110)", "note": "Mo(cyclo[CCHCHCHCHCH])* has a ring that lies on the slab, and holds its Mo by only one carbon, so it's well on the way to splitting.", "rev-vdW-DF2": 0.58, "r²SCAN+rVV10": 0.64, "optB88-vdW": 0.53, "RPBE": 0.52}, {"member": "Mo(111)", "note": "In DFT a rough band between a minimum of the reactants and one of the products showed no saddle above both, so the top is the highest minimum on it.", "r²SCAN+rVV10": 1.19, "optB88-vdW": 1.16, "RPBE": 1.26}, {"member": "Mo(321)", "note": "Mo(cyclo[CCHCHCHCHCH])* has a ring that lies on the slab, and holds its Mo by only one carbon, so it's well on the way to splitting. ", "rev-vdW-DF2": 1.35, "r²SCAN+rVV10": 1.46, "optB88-vdW": 1.43, "RPBE": 1.55}, {"member": "Mo₃Si(110)", "note": "In DFT a rough band between a minimum of the reactants and one of the products showed no saddle above both, so the top is the highest minimum on it.", "rev-vdW-DF2": 1.56, "r²SCAN+rVV10": 1.7, "optB88-vdW": 1.39, "RPBE": 1.49}, {"member": "Mo₅Si₃(110)", "note": "The saddle's mode hardly changes the reacting Mo–C distance, so it's mainly another motion, such as a turn, a slide or an approach to the slab.", "rev-vdW-DF2": 2.29, "r²SCAN+rVV10": 2.52, "optB88-vdW": 2.06, "RPBE": 2.11}, {"member": "hexagonal MoSi₂(10-11)", "note": "On a rigid slab the saddle has no imaginary mode, so its lowest one is left out of the rates.", "r²SCAN+rVV10": 1.96, "optB88-vdW": 1.61, "RPBE": 1.36}, {"member": "tetragonal MoSi₂(110)", "rev-vdW-DF2": 1.42, "r²SCAN+rVV10": 1.59, "optB88-vdW": 1.44, "RPBE": 1.81}, {"member": "tetragonal MoSi₂(112)", "note": "The reactants are still whole on both sides of this saddle, so it only changes how they're bound. ", "rev-vdW-DF2": 1.76, "r²SCAN+rVV10": 1.9, "optB88-vdW": 1.62, "RPBE": 1.71}, {"member": "β-Mo₂N(001)", "rev-vdW-DF2": 0.84, "r²SCAN+rVV10": 0.9, "optB88-vdW": 0.77, "RPBE": 1.37}]}]}